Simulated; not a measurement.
{"formula": "SrCuF6", "space_group": "R-3m", "property": "surface energy and work function", "of": {"face": "(1 0 -1 1)", "terminations": ["half a plane of F, with Sr at 0.98 Å beneath it as cut", "half a plane of F, with F at 1.00 Å beneath it as cut"]}, "method": {"name": "r²SCAN on a slab", "program": "dft", "known_error": "In our r²SCAN tests on four faces of Fe and Ni, work functions were 0.25 to 1.0 eV too low, and Fe's mean surface energy matched measurement; other magnets' are untested."}, "notes": ["The slab was started in the crystal's magnetic order, and no other was tried at the face.", "The surface stress is rough: in our test on one face of a metal, it went from 0.8 to 1.9 N/m with the mesh and the thickness.", "The moments are sizes, for each element's outermost atoms, however deep those lie. Each is within a sphere whose radius is about 0.4 of its atom's shortest bond, so a change in that bond at the face changes the value by that alone.", "The cut leaves half of one plane on each side, and a face that ends in a whole plane can have very different values.", "The cut breaks 18.5 Sr–F (2.63 to 2.69 Å) and 4.6 Cu–F (1.82 Å) bonds per nm², for the two new faces together.", "The slab's two sides differ, so its energy and stress are their means, and any pair of numbers is in the order of the terminations.", "The slab is bare and stoichiometric. A learned potential (PET-OMat) chose its cut and starting positions, from which r²SCAN relaxed it, with its middle held. A reconstruction may have been missed, and no other thickness was tried.", "The remaining notes are on the crystal's structure and ground state.", "Without a U, r²SCAN can turn an insulating oxide or halide with moments into a metal.", "r²SCAN can give a metal moments that are too large, or that the real one lacks, and can choose the wrong order."], "caution": "Some of these results are doubtful; see the notes after them.", "values": {"mean_surface_energy_J_per_m2": 0.66, "work_function_eV": [7.24, 9.73], "mean_tensile_surface_stress_averaged_over_directions_N_per_m": 0.0, "outer_atoms_move_out_from_slab_middle_A": [{"F": -0.06}, {"F": 0.0}], "moment_within_spheres_of_topmost_atoms_μB": [{"Cu": 0.88}, {"Cu": 0.47}], "their_moment_within_spheres_in_the_crystal_μB": [{"Cu": 0.66}, {"Cu": 0.66}]}, "structure": {"cell": {"a": 7.161, "c": 6.619}, "sites": [["Sr", "3a", 0, 0, 0], ["Cu", "3b", 0, 0, 0.5], ["F", "18h", 0.1162, 0.8838, 0.6681]], "relaxed_in": "r²SCAN", "starting_structure": "a calculated one from the Alexandria database", "slab": {"atoms": 24, "thickness_A": 13.6, "surface_cell": {"a": 4.69, "b": 4.69, "gamma": 99.6}}}, "ground_state": {"method": "r²SCAN", "program": "dft", "energy_above_hull_meV_per_atom": 0, "magnetic_order": "ferromagnetic", "kind_of_order_is_decided_in_this_method": false}, "notes_on_the_results": {"notes": ["The work function lies outside the usual range, so it may be wrong.", "Another cut of this face gives 0.65 J/m².", "The remaining notes are on the crystal's structure and ground state.", "The magnetic order is undecided, since the lowest states are too close to rank with confidence.", "The Cu ions lie on a symmetry axis and, by a rough count from the net moment, may have their d level partly filled. Uniform strains that split it led to no clearly lower state, but no run started from a Jahn–Teller distortion that alternates from ion to ion. So r²SCAN could have missed a gap that needs such a distortion, or an order of the orbitals or charges."]}, "run_times": {"this_property": ["The learned potential PET-OMat, first guess at the structure, which DFT may not use (8 atoms): 11 s on 4 vCPUs (Intel Xeon).", "The learned potential PET-OMat, screening and relaxations of candidate slabs, 3 runs (at most 96 atoms): from 98 s (1 face) to 6.0 min (13 faces) on 16 vCPUs (AMD EPYC), summing to 11 min.", "r²SCAN relaxation in a fixed cell, 4 runs (spin-polarised, cell with vacuum): from 80 s (24 atoms, 48 k-points, 5 steps) to 4.5 min (48 atoms, 36 k-points, 6 steps) on 16 vCPUs (Intel Xeon), summing to 12 min.", "r²SCAN single point, 8 runs (spin-polarised): from 27 s (8 atoms, 2,160 k-points) to 4.8 min (48 atoms, 72 k-points, cell with vacuum) on 16 vCPUs (Intel Xeon), summing to 16 min.", "Together these used 10 vCPU-hours.", "These runs were for 4 cuts of its faces together."]}}